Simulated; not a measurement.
{"formula": "Ba3ZnON2", "space_group": "P4/mmm", "property": "electric field gradients and quadrupole couplings", "method": {"name": "r²SCAN", "program": "dft", "known_error": "In our tests on 74 crystals, 83 quadrupole couplings of various elements lay typically 10% from the measured ones, and within 25% four times in five, though small ones can be far off."}, "notes": ["The gradients are for atoms at rest. Vzz is the tensor's principal value of largest size. A coupling is the size of eQVzz/h, for the isotope's tabulated quadrupole moment Q (Stone, IAEA, INDC(NDS)-0833, 2021). A site's number counts its element's sites in the structure's order."], "values": {"sites": {"Ba1": {"Vzz_1e21_V_per_m2": -11.2, "asymmetry": 0.0, "isotope": "137Ba", "quadrupole_coupling_size_MHz": 63.9, "highest_NQR_line_MHz": 31.9}, "Ba2": {"Vzz_1e21_V_per_m2": 18.7, "asymmetry": 0.0, "isotope": "137Ba", "quadrupole_coupling_size_MHz": 107, "highest_NQR_line_MHz": 53.3}, "Zn": {"Vzz_1e21_V_per_m2": -20.4, "asymmetry": 0.0, "isotope": "67Zn", "quadrupole_coupling_size_MHz": 60.2, "highest_NQR_line_MHz": 18.1}, "O": {"Vzz_1e21_V_per_m2": -2.31, "asymmetry": 0.0, "isotope": "17O", "quadrupole_coupling_size_MHz": 1.43, "highest_NQR_line_MHz": 0.43}, "N": {"Vzz_1e21_V_per_m2": 2.75, "asymmetry": 0.0, "Vzz_axis": "along c (towards a neighbouring Zn)", "isotope": "14N", "quadrupole_coupling_size_MHz": 1.36, "highest_NQR_line_MHz": 1.02}}}, "structure": {"cell": {"a": 4.107, "c": 9.167}, "sites": [["Ba", "1a", 0, 0, 0], ["Ba", "2h", 0.5, 0.5, 0.2818], ["Zn", "1b", 0, 0, 0.5], ["O", "1c", 0.5, 0.5, 0], ["N", "2g", 0, 0, 0.3011]], "relaxed_in": "r²SCAN", "starting_structure": "a calculated one from the Materials Project"}, "ground_state": {"method": "r²SCAN", "program": "dft", "energy_above_hull_meV_per_atom": 9, "magnetic_order": "none"}, "notes_on_the_results": {"notes": ["By Löwdin's projections, N's p orbital along the axis of Vzz holds 1.38 electrons, and the two across it 1.49 each on average. These counts move charge from anions to cations, so they compare only between sites with like neighbours, and to about 0.03 electron. So small an imbalance says little about the gradient.", "The remaining notes are on the crystal's structure and ground state.", "At its size, the gap in r²SCAN is typically 20 to 40% too narrow, by our tests, and can be under half the real one."]}, "run_times": {"this_property": ["r²SCAN single point with electric field gradients (7 atoms, 256 k-points): 8 s on 4 vCPUs (AMD EPYC).", "r²SCAN single point (7 atoms, 256 k-points): 9 s on 4 vCPUs (AMD EPYC).", "Together these used 68 vCPU-seconds."]}}